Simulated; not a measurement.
{"material": "amorphous SiO₂/largely crystalline HfO₂ with an oxide layer of 50% Gd and 50% Ti", "family": "dipole layers between amorphous silica and largely crystalline hafnia", "design": {"dopant": "Gd", "codopant": "Ti", "share": 50}, "added_cations_1e14_per_cm2": {"Gd": 3.63, "Ti": 3.63}, "method": "Learned potentials made this structure. NEP89 quenched the two films, and PET-MAD relaxed them, and then, with every mass set to 25 u, melted the middle of the stack at 5000 K, held it at 3200 K for 4.5 ps, cooled it to 1400 K in 9 ps and then to 100 K, and relaxed it. r²SCAN in VASP at 420 eV (PAW, Γ point, dipole correction) then relaxed it for up to 12 steps, towards 0.12 eV/Å. Atoms tagged 0 stayed where the potentials put them, and those tagged 2 moved as one body. A threshold shift is the vacuum step of a blank, which is the same stack with a layer of HfO₂, less this stack's. The learned potential is poor for open 4f shells, so it melted Y in place of Gd, and only the DFT relaxation tells the two apart. There Gd is trivalent, with its 4f electrons held in the core, so their levels are left out of the gap. Our DFT code has no PAW file of Eu, Gd or Yb with 4f in the core, so VASP calculated these cells. The undoped ones are our DFT code's.", "check_against_measurements": "This method missed its check: for six elements, differences between mean shifts were 0.32 V off, where 0.25 was allowed and predicting no change gives 0.44. That supports a large change's direction, and not its size. The other quantities are unchecked. Measured with Gd alone, in other stacks: about −0.35 V from a cap of unknown dose, though +0.11 V without the gate's silicon overlayer (Caraveo-Frescas et al., Applied Physics Letters, 2012). Measured with Ti alone, in other stacks: about +0.25 V for 1 nm of its oxide (Maeng et al., Applied Physics Letters 96, 082905, 2010).", "limits": "There is no silicon channel, gate metal or fixed charge, and the layer was put at the interface by hand. The potentials have no explicit long-range electrostatics. PET-MAD's energies favour large dipoles more than r²SCAN's do, so it probably exaggerates differences between layers. The slab's free faces can set its gap. The melt's height is fixed by an assumed volume for each oxide, which the added thickness mostly repeats.", "note": "This is one small glass. Its step scatters from glass to glass by 0.6 to 1.2 V, depending on the layer, so only the mean of many is a prediction. A state's shares are of its weight inside VASP's PAW spheres, and another division would give other shares.", "zero_of_the_shifts": "The blank only adds HfO₂ to HfO₂, which should shift nothing, yet its vacuum step lies 0.26 ± 0.05 V from that of the stack with no layer, for an unknown cause. So the zero of these shifts is unsure by about that much, and those from the blank were mostly more negative than the measured ones.", "threshold_shift_of_all_cells_V": {"mean": -0.309, "standard_error": 0.072, "cells": 126, "mean_from_the_stack_with_no_layer": -0.04}, "r2SCAN": {"vacuum_step_hafnia_less_silica_eV": -1.203, "slab_gap_eV": 3.454, "highest_filled_state_shares": {"O": 0.95, "Si": 0.0, "Hf": 0.05, "Gd": 0.0, "Ti": 0.0}, "lowest_empty_state_shares": {"O": 0.1, "Si": 0.02, "Hf": 0.0, "Gd": 0.0, "Ti": 0.88}, "threshold_shift_V": -0.186, "largest_force_left_eV_per_angstrom": 0.191, "dopants": {"Gd": {"effective_coordination_number": 5.14, "oxygen_bond_angstrom": 2.295, "share_of_its_oxygens_on_Si": 0.5, "share_of_its_oxygens_on_Hf": 0.31}, "Ti": {"effective_coordination_number": 4.01, "oxygen_bond_angstrom": 1.851, "share_of_its_oxygens_on_Si": 0.53, "share_of_its_oxygens_on_Hf": 0.29}}, "Si_O_Si_bridges": 41, "oxygens_on_one_Si": 14, "O_O_bonds": 0}, "structure_from_the_learned_potentials": {"cell_angstrom": [10.5, 10.5, 29.0], "elements": "O O O Si O O Si Si O O O O O O Si O O Si Si O O O Si O O Si Si Si Si O O O Si Si O O O O O O O O O Si O Si O O O O O O Si Si Si O Si O Si O Si O O Si O Si Si O O O O O O O Hf O O O Hf O O O Hf O O O O Hf Hf Hf O Hf Hf Hf O Hf Hf O Hf O Hf Hf O O O Hf Hf O O O O O Hf O O O Hf O O O Hf Hf O Hf O Hf Hf O O O O O O O O O Hf O O O O O O O Gd O Ti O O O O Gd Ti Ti O O O Ti O Gd O O Gd O O O", "tags": "0010101110110011100001100000111101010111100011001100110001111111000011002121222112111212221121211121112122122111121222122221211111122211222212121111111111111111111111", "positions_angstrom": [[1.993, 1.491, 8.838], [4.124, 2.274, 7.441], [1.675, 10.288, 11.6], [9.264, 4.665, 5.917], [10.1, 1.511, 11.569], [5.684, 2.677, 5.41], [4.507, 9.938, 9.484], [5.344, 4.093, 9.87], [8.052, 1.007, 10.203], [8.797, 4.752, 7.471], [7.419, 9.337, 12.423], [0.909, 5.992, 10.025], [2.145, 7.383, 7.901], [10.11, 0.345, 8.593], [4.259, 4.842, 15.149], [9.929, 9.293, 12.284], [3.804, 3.761, 9.385], [0.971, 0.713, 7.831], [4.201, 2.12, 5.835], [4.209, 0.537, 5.473], [8.827, 8.846, 5.926], [5.969, 2.705, 10.454], [8.655, 10.368, 9.199], [0.707, 1.694, 6.548], [6.186, 9.282, 5.906], [2.077, 8.446, 6.668], [9.853, 7.606, 6.236], [4.667, 9.713, 6.294], [4.912, 1.754, 11.231], [8.452, 6.999, 11.804], [5.239, 4.921, 16.355], [6.507, 4.647, 8.888], [0.854, 7.152, 8.866], [8.729, 2.295, 10.976], [7.365, 2.613, 7.54], [6.58, 3.254, 18.082], [4.688, 10.034, 7.882], [3.278, 9.002, 9.896], [2.107, 7.62, 11.809], [0.787, 8.508, 9.792], [3.845, 2.702, 11.959], [10.065, 7.369, 7.863], [2.804, 2.816, 5.262], [7.881, 3.848, 8.458], [4.194, 0.911, 10.072], [10.132, 1.654, 14.745], [1.689, 9.894, 7.273], [1.978, 3.761, 7.539], [0.363, 5.954, 12.846], [8.647, 9.003, 10.052], [3.549, 8.567, 5.993], [7.71, 10.076, 7.93], [1.968, 8.901, 10.812], [1.396, 6.158, 11.616], [2.926, 2.761, 8.408], [8.186, 3.61, 5.244], [1.425, 3.113, 6.154], [5.727, 9.418, 10.437], [5.92, 9.687, 12.046], [5.154, 8.258, 16.035], [8.616, 8.569, 11.62], [0.163, 1.296, 16.267], [5.676, 0.813, 12.327], [0.243, 0.19, 12.276], [9.304, 6.249, 5.5], [7.235, 2.443, 5.918], [7.643, 9.903, 6.319], [7.726, 0.898, 5.628], [8.826, 3.378, 9.71], [5.208, 5.076, 11.17], [0.268, 4.088, 5.583], [0.856, 7.983, 5.685], [8.25, 4.844, 23.704], [9.339, 8.24, 20.016], [1.705, 3.091, 23.328], [9.326, 4.897, 20.077], [8.247, 1.344, 23.7], [0.234, 10.092, 21.943], [9.62, 8.341, 22.229], [4.097, 1.368, 20.08], [4.9, 8.894, 13.007], [0.232, 3.093, 21.941], [5.188, 8.153, 18.111], [9.408, 10.125, 18.178], [6.82, 4.883, 19.923], [2.957, 10.099, 21.745], [4.127, 8.336, 20.03], [1.706, 10.092, 23.33], [1.706, 6.59, 23.324], [6.957, 6.591, 23.332], [7.843, 4.399, 14.978], [2.749, 3.067, 19.634], [4.372, 8.344, 22.226], [2.893, 10.143, 19.593], [3.0, 8.344, 23.696], [8.094, 10.082, 19.681], [7.887, 6.609, 19.572], [6.827, 8.572, 19.331], [6.953, 3.091, 23.329], [4.344, 10.115, 18.086], [7.905, 3.097, 19.605], [0.101, 4.833, 18.456], [0.557, 1.343, 23.756], [4.03, 3.112, 18.089], [3.0, 4.841, 23.694], [9.62, 1.342, 22.229], [0.07, 1.368, 18.388], [5.809, 8.345, 23.756], [5.482, 3.091, 21.938], [9.353, 3.084, 18.216], [9.328, 1.361, 20.117], [1.514, 10.146, 17.955], [5.338, 1.538, 17.969], [2.959, 6.593, 21.74], [1.173, 6.578, 18.164], [5.484, 6.593, 21.942], [4.367, 1.341, 22.229], [0.559, 4.844, 23.754], [1.564, 1.37, 19.77], [8.208, 10.092, 21.745], [6.955, 10.092, 23.328], [9.618, 4.842, 22.229], [8.25, 8.342, 23.702], [5.33, 4.853, 18.397], [0.559, 8.339, 23.755], [2.635, 6.606, 19.657], [0.22, 8.427, 18.287], [2.629, 8.283, 14.784], [5.893, 1.368, 16.15], [1.624, 8.443, 19.79], [3.918, 6.579, 18.124], [8.207, 6.592, 21.746], [0.234, 6.591, 21.934], [5.808, 4.842, 23.753], [6.868, 1.127, 19.321], [1.577, 4.772, 19.87], [4.371, 4.842, 22.224], [5.806, 1.341, 23.755], [2.953, 3.087, 21.741], [2.999, 1.343, 23.704], [4.086, 4.838, 20.088], [8.204, 3.095, 21.744], [10.434, 4.944, 16.319], [5.486, 10.093, 21.936], [0.95, 6.631, 15.1], [1.361, 3.145, 17.865], [4.076, 4.445, 12.438], [0.412, 3.054, 14.488], [9.078, 6.378, 17.932], [2.494, 5.026, 11.927], [0.435, 8.399, 16.272], [6.743, 2.454, 14.56], [8.692, 5.557, 16.108], [4.363, 7.937, 14.48], [4.792, 3.704, 14.09], [4.307, 6.095, 14.043], [9.167, 6.644, 14.834], [1.668, 3.087, 15.923], [8.601, 1.463, 14.514], [1.759, 10.132, 15.752], [2.642, 4.709, 15.474], [8.161, 3.183, 12.204], [8.768, 5.262, 12.967], [0.519, 0.505, 13.874], [2.7, 1.739, 15.713], [6.5, 6.529, 18.027]]}, "structure_after_r2SCAN": {"cell_angstrom": [10.5, 10.5, 29.0], "elements": "O O O Si O O Si Si O O O O O O Si O O Si Si O O O Si O O Si Si Si Si O O O Si Si O O O O O O O O O Si O Si O O O O O O Si Si Si O Si O Si O Si O O Si O Si Si O O O O O O O Hf O O O Hf O O O Hf O O O O Hf Hf Hf O Hf Hf Hf O Hf Hf O Hf O Hf Hf O O O Hf Hf O O O O O Hf O O O Hf O O O Hf Hf O Hf O Hf Hf O O O O O O O O O Hf O O O O O O O Gd O Ti O O O O Gd Ti Ti O O O Ti O Gd O O Gd O O O", "tags": "0010101110110011100001100000111101010111100011001100110001111111000011002121222112111212221121211121112122122111121222122221211111122211222212121111111111111111111111", "positions_angstrom": [[1.993, 1.491, 8.838], [4.124, 2.274, 7.441], [1.68, 10.235, 11.638], [9.264, 4.665, 5.917], [10.097, 1.454, 11.445], [5.684, 2.677, 5.41], [4.531, 9.935, 9.472], [5.356, 4.114, 9.841], [8.006, 0.958, 10.162], [8.797, 4.752, 7.471], [7.397, 9.103, 12.386], [0.888, 5.985, 10.007], [2.145, 7.383, 7.901], [10.11, 0.345, 8.593], [3.966, 5.128, 15.065], [9.912, 9.26, 12.292], [3.808, 3.753, 9.394], [0.971, 0.713, 7.831], [4.201, 2.12, 5.835], [4.209, 0.537, 5.473], [8.827, 8.846, 5.926], [6.018, 2.709, 10.338], [8.666, 10.337, 9.184], [0.707, 1.694, 6.548], [6.186, 9.282, 5.906], [2.077, 8.446, 6.668], [9.853, 7.606, 6.236], [4.667, 9.713, 6.294], [5.039, 1.743, 11.18], [8.594, 6.878, 11.639], [4.962, 5.44, 16.223], [6.521, 4.684, 8.868], [0.854, 7.152, 8.866], [8.71, 2.229, 10.907], [7.365, 2.613, 7.54], [6.235, 3.61, 17.855], [4.688, 10.034, 7.882], [3.303, 9.011, 9.886], [2.216, 7.551, 11.742], [0.81, 8.502, 9.804], [4.087, 2.681, 12.056], [10.065, 7.369, 7.863], [2.804, 2.816, 5.262], [7.881, 3.848, 8.458], [4.222, 0.899, 10.096], [9.886, 1.788, 14.542], [1.689, 9.894, 7.273], [1.978, 3.761, 7.539], [0.418, 6.02, 12.834], [8.694, 8.977, 10.031], [3.549, 8.567, 5.993], [7.71, 10.076, 7.93], [2.011, 8.873, 10.813], [1.425, 6.129, 11.582], [2.926, 2.761, 8.408], [8.186, 3.61, 5.244], [1.425, 3.113, 6.154], [5.79, 9.407, 10.355], [5.978, 9.654, 11.961], [4.878, 8.55, 15.85], [8.662, 8.459, 11.57], [-0.047, 1.668, 16.083], [5.875, 0.802, 12.232], [0.219, 0.166, 12.226], [9.304, 6.249, 5.5], [7.235, 2.443, 5.918], [7.643, 9.903, 6.319], [7.726, 0.898, 5.628], [8.841, 3.345, 9.68], [5.232, 5.066, 11.165], [0.268, 4.088, 5.583], [0.856, 7.983, 5.685], [7.918, 5.21, 23.441], [8.991, 8.575, 19.713], [1.374, 3.457, 23.065], [9.009, 5.256, 19.851], [7.916, 1.711, 23.436], [-0.097, 10.458, 21.68], [9.289, 8.707, 21.966], [3.792, 1.728, 19.815], [4.795, 9.027, 12.85], [-0.099, 3.459, 21.678], [4.811, 8.536, 17.914], [9.102, 10.526, 17.943], [6.508, 5.196, 19.717], [2.626, 10.465, 21.482], [3.8, 8.738, 19.798], [1.375, 10.458, 23.067], [1.375, 6.957, 23.061], [6.626, 6.958, 23.069], [7.649, 4.38, 14.74], [2.431, 3.435, 19.389], [4.041, 8.71, 21.963], [2.57, 10.528, 19.378], [2.669, 8.71, 23.433], [7.772, 10.453, 19.428], [7.56, 6.917, 19.335], [6.488, 9.052, 18.998], [6.622, 3.457, 23.066], [3.912, 10.493, 17.788], [7.576, 3.436, 19.362], [-0.233, 5.139, 18.241], [0.226, 1.709, 23.493], [3.714, 3.472, 17.852], [2.669, 5.207, 23.431], [9.289, 1.708, 21.966], [-0.227, 1.744, 18.191], [5.478, 8.712, 23.493], [5.151, 3.457, 21.675], [9.016, 3.418, 17.972], [9.01, 1.733, 19.877], [1.185, 10.57, 17.8], [5.021, 1.897, 17.774], [2.628, 6.96, 21.477], [0.673, 6.955, 17.981], [5.154, 6.96, 21.679], [4.036, 1.707, 21.966], [0.228, 5.211, 23.491], [1.248, 1.753, 19.589], [7.877, 10.458, 21.482], [6.624, 10.458, 23.065], [9.287, 5.208, 21.966], [7.919, 8.708, 23.439], [5.002, 5.202, 18.225], [0.228, 8.705, 23.492], [2.241, 6.969, 19.419], [-0.076, 8.898, 18.073], [2.406, 8.571, 14.584], [5.624, 1.552, 15.994], [1.308, 8.822, 19.559], [3.482, 6.985, 17.894], [7.876, 6.958, 21.483], [-0.097, 6.958, 21.671], [5.477, 5.208, 23.49], [6.556, 1.508, 19.101], [1.251, 5.126, 19.622], [4.04, 5.208, 21.961], [5.475, 1.708, 23.492], [2.622, 3.454, 21.478], [2.668, 1.71, 23.441], [3.737, 5.205, 19.852], [7.873, 3.462, 21.481], [10.229, 5.101, 16.108], [5.155, 10.459, 21.673], [0.703, 6.962, 15.012], [1.048, 3.47, 17.686], [4.036, 4.485, 12.412], [0.0, 3.259, 14.163], [8.547, 6.389, 17.627], [2.419, 4.875, 11.794], [0.221, 8.822, 16.101], [6.501, 2.426, 14.277], [8.43, 5.588, 15.863], [4.122, 8.127, 14.3], [4.545, 3.894, 14.166], [4.036, 6.27, 13.848], [8.935, 6.734, 14.631], [1.255, 3.442, 15.699], [8.383, 1.412, 14.382], [1.736, 10.484, 15.644], [2.344, 5.034, 15.373], [8.1, 3.073, 12.13], [8.86, 5.111, 12.852], [0.398, 0.646, 13.794], [2.42, 2.186, 15.467], [6.041, 6.93, 18.022]]}, "run_times": ["melt and quench of 2 cells with the learned potential PET-MAD, 64 runs (166 atoms): 3,699 to 5,642 s each on 4 vCPUs (AMD EPYC).", "r²SCAN relaxation in VASP, 128 runs (166 atoms): 1,316 to 18,866 s each on 16 vCPUs (AMD EPYC, Intel Xeon).", "HSE06 single point in VASP, 4 runs (166 atoms): 1,279 to 2,992 s each on 16 vCPUs (AMD EPYC, Intel Xeon)."]}